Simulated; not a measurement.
{"formula": "Ti3Pt4Sb4", "space_group": "I-42m", "property": "elastic stiffness", "method": {"name": "r²SCAN, from the stresses under strains of about 1% with the atoms relaxed, at 0 K", "program": "dft", "known_error": "In our tests of r²SCAN on semiconductors and insulators without moments, the bulk modulus was typically 6% from the measured one (167 crystals), and the shear modulus 4%, mostly too high (57)."}, "notes": ["The constants are the independent ones, in Voigt's notation, with x along a and y in the plane of a and b.", "The first three moduli are a polycrystal's, as Hill's means of Reuss's and Voigt's bounds, and they give the sound speeds and the Debye temperature. The hydrostatic bulk modulus is a single crystal's, in the limit of zero pressure. The minimum conductivity is Cahill's estimate of what vibrations alone would carry in the same solid fully disordered, at high temperature, and isn't the crystal's.", "An elastically stable crystal can still have unstable vibrations.", "The values leave out spin–orbit coupling."], "caution": "The crystal's structure or ground state is in some doubt; see the notes after the results.", "values": {"bulk_modulus_GPa": 134, "shear_modulus_GPa": 50.3, "young_modulus_GPa": 134, "poisson_ratio": 0.33, "elastically_stable": true, "elastic_constants_GPa": {"C11": 185, "C12": 111, "C13": 108, "C33": 180, "C44": 59.5, "C66": 66.0}, "density_g_per_cm3": 9.98, "hydrostatic_bulk_modulus_GPa": 133, "bulk_modulus_bounds_GPa": [133, 134], "shear_modulus_bounds_GPa": [48.8, 51.9], "universal_anisotropy_index": 0.32, "bulk_over_shear_modulus": 2.65, "young_moduli_along_x_y_z_GPa": [102, 102, 102], "linear_compressibilities_along_x_y_z_per_TPa": [2.41, 2.41, 2.68], "longitudinal_sound_speed_km_per_s": 4.48, "transverse_sound_speed_km_per_s": 2.24, "mean_sound_speed_km_per_s": 2.52, "debye_temperature_K": 270, "minimum_lattice_thermal_conductivity_W_per_m_K": 0.65}, "structure": {"cell": {"a": 6.207, "c": 12.18}, "sites": [["Ti", "2a", 0, 0, 0], ["Ti", "4d", 0, 0.5, 0.25], ["Pt", "8i", 0.2319, 0.2319, 0.1309], ["Sb", "4c", 0, 0.5, 0], ["Sb", "4e", 0, 0, 0.2684]], "relaxed_in": "r²SCAN", "starting_structure": "a calculated one from the Open Quantum Materials Database"}, "ground_state": {"method": "r²SCAN", "program": "dft", "energy_above_hull_meV_per_atom": 0, "magnetic_order": "none"}, "notes_on_the_results": {"notes": ["The remaining notes are on the crystal's structure and ground state.", "Without spin–orbit coupling, a narrow gap in r²SCAN of a compound of Sb, Te, Hg or Tl can be too wide as well as too narrow."]}, "run_times": {"this_property": ["r²SCAN relaxation in a fixed cell for the elastic constants, 5 runs (11 atoms, 245 k-points): from 20 s (3 steps) to 41 s (4 steps) on 16 vCPUs (AMD EPYC), summing to 2.5 min."]}}